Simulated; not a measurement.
{"formula": "Sc2WO6", "space_group": "P4_2/mnm", "property": "point defect", "of": {"defect": "Mn on Sc's site"}, "method": {"name": "r²SCAN supercell at one k-point, searched from several starting structures in PBEsol, corrected for its size, and set against HSE06's band edges", "program": "VASP 6.6.1, with our DFT code for the band edges and the permittivity, and pydefect 0.10.1 for the correction", "known_error": "Twenty-nine levels of Ti to Cu, nearly all in tetrahedral semiconductors, were 0.2 eV from measured ones on average, but both in gaps of over 3.5 eV were 0.8 too high; formation energies were 0.5 eV off for Schottky and Frenkel pairs, nearly all in halides, and a like calculation of neutral oxygen vacancies was 0.8 eV off."}, "notes": ["The remaining notes are on the crystal's structure and ground state.", "The gap in r²SCAN is typically 20 to 30% too narrow, by our tests.", "With spin–orbit coupling a gap in r²SCAN is usually too narrow, so it needn't be nearer the real one than the gap without."], "caution": "Some of these results are doubtful; see the notes after them.", "structure": {"cell": {"a": 4.755, "c": 9.333}, "sites": [["Sc", "4e", 0, 0, 0.3336], ["W", "2a", 0, 0, 0], ["O", "4f", 0.2875, 0.2875, 0], ["O", "8j", 0.3102, 0.3102, 0.347]], "relaxed_in": "r²SCAN", "starting_structure": "a calculated one from the Alexandria database"}, "values": {"host_band_gap_eV": 3.93, "stable_charges": [3, 2, 1, 0, -1], "further_charges_may_be_stable": true, "transition_levels": [{"charges": "+3/+2", "above_valence_band_eV": null, "below_conduction_band_eV": null}, {"charges": "+2/+1", "above_valence_band_eV": null, "below_conduction_band_eV": null}, {"charges": "+1/0", "above_valence_band_eV": 1.88, "below_conduction_band_eV": 2.05}, {"charges": "0/-1", "above_valence_band_eV": 2.31, "below_conduction_band_eV": 1.62}], "formation_energy_with_fermi_level_at_valence_band_top_eV": {"+4": null, "+3": null, "+2": null, "+1": -1.49, "0": 0.39, "-1": 2.7}, "formation_energy_with_fermi_level_in_mid_gap_eV": 0.39, "growth_for_these_energies": {"favours_the_defect": "most", "chemical_potentials_from_elements_at_0_K_eV": {"Mn": -2.8, "Sc": -7.25}, "in_equilibrium_with": ["solid Sc₂W₃O₁₂ from the Materials Project", "solid Mn₂Sc₂O₇ from the Materials Project", "solid MnWO₄ from the Materials Project"]}, "unpaired_electrons": {"+3": 1, "+2": 2, "+1": 3, "0": 4, "-1": 5}, "capture_of_a_carrier": {"charge_before": 1, "captures": "electron", "zero_phonon_line_eV": 2.05, "relaxation_energy_eV": 0.91, "mean_phonon_energy_meV": 68, "huang_rhys_factor": 13.3, "classical_barrier_to_nonradiative_capture_eV": 0.36, "emission_peak_if_radiative_eV": 1.14, "emission_width_at_300_K_eV": 0.63}}, "ground_state": {"method": "r²SCAN", "program": "our DFT code", "energy_above_hull_meV_per_atom": 9, "magnetic_order": "none"}, "notes_on_the_results": {"notes": ["Charges from +4 to −2 were calculated, in a supercell of 72 atoms whose images lie 9.5 Å apart. There, at one mean-value k-point, away from Γ, VASP relaxed 41 defect structures with PBEsol, and then, with r²SCAN, the best at each charge that the defect held. A relaxation stops, often at its first step in the second functional, once it is predicted to gain under 4 meV more in the first or 8 meV in the second, and that gain is counted. One that runs out of steps may have up to 50 meV left. The size correction (after Kumagai and Oba) uses a static permittivity of 34.", "Aligned by the mean electrostatic potential, HSE06's valence-band top lies 0.66 eV below r²SCAN's, and its conduction-band bottom 0.45 eV above r²SCAN's, whose gap is 2.81 eV with the supercell's settings. These values leave out spin–orbit coupling, which narrows the ground state's gap by 0.10 eV. Unless it is said below, a deep level stays put while those edges move, so its depth changes by that edge's shift.", "At a charge of +3, with one unpaired electron and 59% of the atoms' spin on one Mn, it has 6 O at 1.86 to 2.02 Å, where Sc had 6 O at 2.10 Å. At a charge of +2, with two unpaired electrons and 73% of the atoms' spin on one Mn, it has 6 O at 1.87 to 2.07 Å, where Sc had 6 O at 2.10 Å. At a charge of +1, with three unpaired electrons and 95% of the atoms' spin on one Mn, it has 6 O at 1.90 to 2.01 Å, where Sc had 6 O at 2.10 Å. At a charge of 0, with four unpaired electrons and 92% of the atoms' spin on one Mn, it has 6 O at 1.96 to 2.11 Å, where Sc had 6 O at 2.10 Å. At a charge of −1, with five unpaired electrons and 91% of the atoms' spin on one Mn, it has 6 O at 2.07 to 2.17 Å, where Sc had 6 O at 2.10 Å.", "At a charge of +1 the defect can capture an electron from the conduction-band bottom, which frees 2.05 eV. The atoms then move, by 1.8 amu^½ Å in mass-weighted distance, and give 0.91 eV to phonons, so the emission peaks at 1.14 eV. Of that relaxation, 0.30 eV is the correction for the cell's size, mostly for the ions' polarisation beyond it. The motion and its forces are only those within the cell. By the forces that set off that motion, the phonons' mean energy is 68 meV, and so the Huang–Rhys factor is 13. That makes the band 0.59 eV wide at half its height in the cold, and 0.63 eV at 300 K. The two states' parabolas cross 0.36 eV up, which is the classical barrier to capture without light. Any error in HSE06's gap passes into these energies. Stiff modes rule the phonons' mean energy, so the Huang–Rhys factor is a lower bound. This isn't the light of a transition within Mn's own d or f shells, which wasn't calculated. The electron is taken from its band's edge, though by this method it first traps itself in this crystal, by 0.53 eV, which would lower the zero-phonon line by as much. In our tests in GaN, this method's emission peaks were 0.15 to 0.9 eV too low.", "Where Mn has a partly filled d or f shell, its levels are less sure, since r²SCAN misplaces such a shell. At a charge of +4 a state with two unpaired electrons lay lowest in PBEsol, but had some of its charge in a band. So the one that was kept, with no unpaired electrons, may be an excited state, and that charge more stable than it seems.", "With the Fermi level at the valence-band top, the formation energy is 8.52 eV at a charge of −2. By these runs that charge is never stable, and in a larger cell the defect may not keep it.", "O₂ is taken as no richer than at 1000 K and 1 bar, and all else is at 0 K. Elemental Mn is taken as antiferromagnetic, body-centred cubic δ-Mn. That came out below α-Mn, the real form at room temperature, in the collinear magnetic orders that we calculated. With the Fermi level near enough to the valence-band top, or less than 1.23 eV below the conduction-band bottom, its energy is below zero, so it would form until it had pushed the Fermi level back.", "At a charge of +4, where it isn't stable, the last carriers may be the band's own, which only so small a cell holds near the defect. The level (+3/+2) lies inside r²SCAN's own valence band, and would leave the gap if it moved with that edge to HSE06's. The level (+2/+1) lies inside r²SCAN's own valence band, and would leave the gap if it moved with that edge to HSE06's. By this method, the last hole at a charge of +3 and +2 is bound hardly more deeply, if at all, than one that traps itself in the perfect crystal, which gains 0.43 eV with its self-interaction avoided. So it may belong or pass to the host, and those charges may not be stable. The charge +2 is stable by only 0.05 eV, which is within this method's error, so it may not be stable at all. Only the nearest neighbours are listed, so longer bonds may be left out. In such a compound of W, HSE06's gap may be too wide as well as too narrow, and the levels' depths err with it. The edges' error also passes into the formation energies of charged states, and of those with a shallow or localised carrier.", "At one or more charges, the potentials at the distant atoms, on which the correction for the supercell's size is aligned, disagree among themselves. So that correction is unusually uncertain there, and the values that it's likeliest to spoil aren't given.", "The remaining notes are on the crystal's structure and ground state.", "The crystal lies 9 meV per atom above another structure of this formula, one built by analogy with a form of Sc₂TeO₆, in space group P321."]}, "run_times": {"this_property": ["Our DFT code, r²SCAN single point (18 atoms, 75 k-points): 6 s on 4 vCPUs (AMD EPYC).", "Our DFT code, HSE06 single point with band energies (18 atoms, 75 k-points, bands at 3 k-points): 92 s on 16 vCPUs (AMD EPYC).", "Our DFT code, r²SCAN single point with band energies (18 atoms, 108 k-points, bands at 4 k-points): 9 s on 4 vCPUs (AMD EPYC).", "Our DFT code, r²SCAN DFPT Γ-point phonons, permittivity and Born charges with their ground state (18 atoms, 64 k-points, further k-points of its own for the field's response): 36 s on 16 vCPUs (AMD EPYC).", "pydefect, finite-size charge corrections, 44 runs: 2 to 4 s each on 4 vCPUs, summing to 2.1 min.", "Its runs, timed or not, include those on the perfect crystal, and any on an element, but not those behind its hull of competing phases."]}}